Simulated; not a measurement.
{"formula": "Mg2CrO4", "space_group": "C2/c", "property": "relaxed structure and formation energy", "method": {"name": "r²SCAN+U (U = 1 eV on Cr)", "program": "dft", "known_error": "On oxides and halides with a U in our tests, it missed measured formation enthalpies by 0.03 eV per atom and volumes by 1% on average. Its competing phases and elements may have used any of our builds. Put on one zero, their energies agreed within 0.13 meV per atom in nine of ten, but about one magnetic run in fifty ended in another state."}, "notes": ["A learned potential took the relaxation's first steps, and DFT finished it. No distortion of lower symmetry was looked for, except any that an order of spins or orbitals brings, so the crystal may be unstable against one.", "The hull is built from a list of measured and predicted phases of these elements, in the same method. Most of those were relaxed by a learned potential and then loosely by DFT, which in a few left the potential's cell as it was.", "The energies of the metals with a U, and of O₂, F₂ and Cl₂, each have a shift that is fitted to measured formation enthalpies.", "A label such as Mg1 counts that element's sites, in the structure's order.", "The formation energy is relative to hcp Mg, Cr's fitted energy and O₂'s fitted energy.", "r²SCAN+U can choose the wrong magnetic order, or give one to a crystal that really has none.", "With a U, an order of the d orbitals can distort a crystal far more than it really does."], "caution": "Some of these results are doubtful; see the notes after them.", "values": {"formation_energy_eV_per_atom": -2.61, "energy_above_hull_meV_per_atom": 55, "band_gap_eV": 0.65, "gap_is_direct": false, "least_direct_gap_eV": 0.8, "density_g_per_cm3": 3.77, "volume_Å3_per_atom": 10.34, "magnetic_order": "ferromagnetic", "kind_of_order_is_decided_in_this_method": true, "net_moment_μB_per_formula_unit": 2.0, "dimensions_of_bonding": 3, "is_polar": false, "nearest_neighbours_Å": {"Cr–O": 1.87, "Mg–O": 1.95}, "neighbours": {"Mg1": "6 O (4 at 2.04 and 2 at 2.08 Å) [MgO₆ octahedron, angles 80 to 100°]", "Mg2": "4 O (2 at 1.95 and 2 at 2.00 Å) [MgO₄ tetrahedron]", "Cr": "6 O (2 at 1.87, 2 at 1.94 and 2 at 2.00 Å) [CrO₆ octahedron, angles 83 to 97°]", "O1": "2 Cr at 1.94 and 2.00 Å and 2 Mg at 2.00 and 2.08 Å", "O2": "1 Cr at 1.87 Å and 3 Mg (1 at 1.95 and 2 at 2.04 Å)"}, "shortest_distances_of_other_pairs_Å": {"Mg–Cr": 2.94, "Mg–Mg": 2.94, "Cr–Cr": 2.95}, "lowest_mixture_of_other_formulas": [{"formula": "MgO", "space_group": "Fm-3m", "share_of_atoms": 0.381, "formation_energy_eV_per_atom": -3.047, "structure_is_from": "the Materials Project"}, {"formula": "MgCr2O4", "space_group": "Fd-3m", "share_of_atoms": 0.333, "formation_energy_eV_per_atom": -2.621, "structure_is_from": "the Materials Project"}, {"formula": "MgCrO4", "space_group": "Cmcm", "share_of_atoms": 0.286, "formation_energy_eV_per_atom": -2.205, "structure_is_from": "the Materials Project"}], "energy_above_that_mixture_meV_per_atom": 55}, "structure": {"cell": {"a": 8.276, "b": 8.337, "c": 5.885, "beta": 134.48}, "sites": [["Mg", "4a", 0, 0, 0], ["Mg", "4e", 0, 0.3857, 0.25], ["Cr", "4c", 0.25, 0.25, 0], ["O", "8f", 0.0038, 0.2485, 0.9756], ["O", "8f", 0.2365, 0.0259, 0.9825]], "relaxed_in": "r²SCAN+U (U = 1 eV on Cr)", "before_relaxation": {"source": "a calculated one from the Alexandria database", "space_group": "Imma", "cell": {"a": 5.951, "b": 6.002, "c": 8.446}, "sites": [["Mg", "4c", 0.25, 0.25, 0.25], ["Mg", "4e", 0, 0.25, 0.6363], ["Cr", "4a", 0, 0, 0], ["O", "8h", 0, 0.0131, 0.2243], ["O", "8i", 0.2238, 0.25, 0.0021]]}}, "notes_on_the_results": {"notes": ["The crystal's structure is within 0.1 Å of space group Imma.", "The crystal's relaxation began in space group Imma with 14 atoms in the primitive cell, and didn't keep that symmetry.", "Through its 6 O, Mg1 shares edges with 2 Mg and 4 Cr, and corners with 6 Mg (Mg–O–Mg 118 to 120°). Through its 4 O, Mg2 shares corners with 6 Mg (Mg–O–Mg 118 to 120°) and 6 Cr. Through its 6 O, Cr shares edges with 4 Mg and 2 Cr, and corners with 6 Mg.", "Another structure of this formula, one from OQMD in space group Fd-3m, lies 26 meV per atom above the crystal.", "Occupations of the d shells' natural orbitals, out of 1 for each spin, with U = 1 eV on Cr: Cr, majority 0.98 × 2, 0.44, 0.36, 0.33 and minority 0.34, 0.31, 0.20, 0.15, 0.12.", "The electrons with a U may settle in several states, and this is the lowest that a search found in this cell. The orbitals with a U have less symmetry than the starting structure, and the atoms were free to follow.", "The band gap is indirect, from the zone-boundary point k = (0, 1, 0) to a point near k = (0.17, 0, −0.58). Both edges of the gap belong to the majority spin. The least direct gap within one spin lies at a point near k = (0.3, 0, −0.52). Here k is in the reciprocal axes of the conventional cell.", "In our tests on oxides of tetravalent or pentavalent Cr, so narrow a gap in r²SCAN with a U was typically a quarter of HSE06's. So it may be several times too narrow, though the only one that we could set against measurement was too wide."]}, "run_times": {"relaxation_and_ground_state": ["The learned potential PET-OMat, first guess at the structure, which DFT may not use (14 atoms): 9 s on 4 vCPUs (AMD EPYC).", "r²SCAN+U single point, 9 runs (14 atoms): from 9 s (48 k-points, spin-polarised, light settings) to 22 s (128 k-points, spin-polarised, light settings) on 4 vCPUs (AMD EPYC), summing to 2.2 min.", "r²SCAN+U single point, 11 runs (spin-polarised): from 11 s (14 atoms, 5×5×5 k-mesh, light settings) to 47 s (28 atoms, 192 k-points) on 16 vCPUs (AMD EPYC), summing to 3.7 min.", "r²SCAN+U search for the lowest filling of the orbitals, 3 runs (14 atoms, 16 k-points, spin-polarised, light settings): 9 to 80 s each on 4 vCPUs (AMD EPYC), summing to 2.1 min.", "r²SCAN+U relaxation, 9 runs (spin-polarised): from 18 s (14 atoms, 5×5×5 k-mesh, 5 steps) to 64 s (28 atoms, 192 k-points, 3 steps) on 16 vCPUs (AMD EPYC), summing to 4.6 min.", "r²SCAN+U single point with band energies, 3 runs (14 atoms, 384 k-points, spin-polarised): from 16 s (bands at 25 k-points) to 25 s (bands at 241 k-points) on 16 vCPUs (AMD EPYC), summing to 61 s.", "Together these used 2.8 vCPU-hours."]}}